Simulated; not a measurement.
{"formula": "Sr2LaCu6", "space_group": "P6/mmm", "property": "optical response and colour of a metal", "method": {"name": "r²SCAN", "program": "dft", "known_error": "In our tests on 21 metals, its reflectance near 633 nm missed the measured one by 4 percentage points in the median, but by 19 to 28 in copper, TiN and AuAl₂, and in an earlier test by 38 in VN."}, "notes": ["The spectrum is that of independent particles, without local fields or spin–orbit coupling. The free electrons' damping isn't calculated, but taken as 0.1 eV. The transitions between bands are smeared by 0.1 eV, and their lifetimes, which would smooth peaks and dips, are left out.", "A reflectance is a flat surface's at normal incidence, and the colour is that of its mirror reflection in daylight. They and ε are means over polarisations. The film is free-standing and has that mean ε, and the sunlight is AM1.5G. The sphere is far smaller than the wavelength, and a value for a range is a mean over photon energy.", "r²SCAN puts the filled d bands of Cu too high, so any transitions from them begin too low, in a true metal by some tenths of an eV. r²SCAN misplaces the f levels of La, so the transitions from or to them are unreliable.", "The lowest plasmon is taken as the first energy at which ε₁ rises through zero with an ε₂ under 2, or under 5 if that zero is sharp. The strongest peak of energy loss can lie far higher."], "structure": {"cell": {"a": 7.381, "c": 4.113}, "sites": [["Sr", "2c", "1/3", "2/3", 0], ["La", "1a", 0, 0, 0], ["Cu", "6k", 0.3305, 0, 0.5]], "relaxed_in": "r²SCAN", "starting_structure": "a guess, made by putting other elements into a known structure and scaling its cell"}, "values": {"unscreened_plasma_energy_of_free_electrons_eV": 4.4, "least_unscreened_plasma_energy_over_polarisations_eV": 3.84, "polarisation_of_plasmon_and_onset": "across c", "lowest_plasmon_eV": 7.35, "interband_onset_eV": null, "reflectance_percent": {"450 nm": 48, "550 nm": 49, "633 nm": 61, "650 nm": 62}, "permittivity_at_633_nm": {"ε1": -7.7, "ε2": 11}, "interband_ε2": {"0.5 eV": 51, "0.75 eV": 38, "1 eV": 28, "1.25 eV": 23, "1.5 eV": 16, "2 eV": 10, "3 eV": 8.6, "5 eV": 3.2}, "plasmonic_quality_−ε1/ε2_at_633_nm": 0.68, "colour_CIELAB": {"L*": 77, "a*": 6, "b*": 4, "C*": 7}, "sunlight_absorbed_by_an_opaque_piece_percent": 38, "daylight_through_a_10_nm_film_percent": 38, "width_of_hyperbolic_range_eV": 0.0, "absorption_of_a_small_sphere_in_water_um2_per_um3": {"400 to 700 nm": 25, "700 to 1350 nm": 6.5}, "mean_interband_ε2_from_800_to_2500_nm": 29}, "ground_state": {"method": "r²SCAN", "program": "dft", "energy_above_hull_meV_per_atom": 44, "magnetic_order": "none"}, "notes_on_the_results": {"notes": ["The free electrons' plasma energy is 4.40 eV (4.6 across c and 3.8 along c). The plasmon is given for light polarised across c, where the crystal conducts best. With the transitions between bands, the lowest plasmon lies at 7.35 eV, where that polarisation's ε₁ rises through zero and ε₂, with the free electrons' part, is 1.4. By axis, the lowest plasmons are: 7.35 eV across c and none under 8 eV (a zero at 2.56 eV is too damped) along c.", "For light polarised across c, the ε₂ of the transitions between bands is already over 1 at 0.3 eV, the lowest energy that is looked at, so no onset is given. A clear window, in which it stays under 1 just above the plasmon, is looked for only where the plasmon lies under 5 eV.", "At 633 nm, by axis, ε is −9.4 + 13i across c and −4.2 + 8.9i along c. Depending on the polarisation, it reflects 65% across c and 53% along c, a contrast of 12 points.", "The absorption of a small sphere of it in water has no strong, clear peak between 0.5 and 5 eV, but rises to 152 μm² per μm³ by 5 eV. The sphere's plasmon needs ε₁ near −3.5 and a small ε₂.", "From 2.57 eV to 3.79 eV, ε₁ is negative for one polarisation and positive for another, and that is the widest of several such stretches. But to count as hyperbolic it has to be larger in size than ε₂ in both, and no such range is 0.05 eV wide. Within that stretch it comes nearest at 2.80 eV, where ε is −5.6 + 10i across c and 2.2 + 7.1i along c."]}, "run_times": {"this_property": ["r²SCAN single point with independent-particle optics (9 atoms, 396 k-points, 153 bands, k·p interpolation between the k-points): 1.8 min on 4 vCPUs (AMD EPYC)."]}}